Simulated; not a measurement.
{"formula": "Ba2DyCu3O7", "space_group": "Pmmm", "property": "surface energy and work function", "of": {"face": "(0 0 1)", "terminations": ["Ba, with O at 0.27 Å beneath it as cut", "Cu, with 2 O at 0.27 Å beneath it as cut"]}, "method": {"name": "r²SCAN on a slab", "program": "our DFT code", "known_error": "In our r²SCAN tests on four faces of Fe and Ni, work functions were 0.25 to 1.0 eV too low, and Fe's mean surface energy matched measurement; other magnets' are untested."}, "notes": ["The slab was started in the crystal's magnetic order, and no other was tried at the face.", "The surface stress is rough: in our test on one face of a metal, it went from 0.8 to 1.9 N/m with the mesh and the thickness.", "The moments are sizes, for each element's outermost atoms, however deep those lie. Each is within a sphere whose radius is about 0.4 of its atom's shortest bond, so a change in that bond at the face changes the value by that alone.", "The cut breaks 27.1 Ba–O (2.97 to 2.99 Å) and 6.8 Cu–O (2.28 Å) bonds per nm², for the two new faces together.", "The slab's two sides differ, so its energy and stress are their means, and any pair of numbers is in the order of the terminations.", "The slab is bare and stoichiometric. A learned potential (PET-OMat) chose its cut and starting positions, from which r²SCAN relaxed it, with its middle held. A reconstruction may have been missed, and no other thickness was tried.", "The remaining notes are on the crystal's structure and ground state.", "Dy is calculated as trivalent, with its 4f electrons held in the core, so their moment and levels are left out. Its PAW file is pslibrary's, regenerated with an added f projector that was set by agreement with VASP.", "Without a U, r²SCAN can turn an insulating oxide or halide with moments into a metal.", "r²SCAN can give a metal moments that are too large, or that the real one lacks, and can choose the wrong order."], "structure": {"cell": {"a": 3.818, "b": 3.866, "c": 11.631}, "sites": [["Ba", "2q", 0, 0, 0.3178], ["Dy", "1a", 0, 0, 0], ["Cu", "1h", 0.5, 0.5, 0.5], ["Cu", "2t", 0.5, 0.5, 0.1449], ["O", "1d", 0.5, 0, 0.5], ["O", "2r", 0, 0.5, 0.1218], ["O", "2s", 0.5, 0, 0.1221], ["O", "2t", 0.5, 0.5, 0.341]], "relaxed_in": "r²SCAN", "starting_structure": "a calculated one from the Materials Project", "slab": {"atoms": 26, "thickness_A": 11.6, "surface_cell": {"a": 5.43, "b": 5.43, "gamma": 90.7}}}, "values": {"mean_surface_energy_J_per_m2": 0.77, "work_function_eV": [1.91, 5.72], "mean_tensile_surface_stress_averaged_over_directions_N_per_m": 1.6, "outer_atoms_move_out_from_slab_middle_A": [{"Ba": -0.18}, {"Cu": 0.01}], "moment_within_spheres_of_topmost_atoms_μB": [{"Cu": 0.01}, {"Cu": 0.26}], "their_moment_within_spheres_in_the_crystal_μB": [{"Cu": 0.01}, {"Cu": 0.4}]}, "ground_state": {"method": "r²SCAN", "program": "our DFT code", "energy_above_hull_meV_per_atom": 9, "magnetic_order_without_4f_moments": "antiferromagnetic"}, "run_times": {"this_property": ["The learned potential PET-OMat, first guess at the structure, which DFT may not use (26 atoms): 12 s on 4 vCPUs (AMD EPYC).", "The learned potential PET-OMat, screening and relaxations of candidate slabs, 4 runs: from 46 s (at most 96 atoms, 1 face) to 3.3 min (at most 140 atoms, 6 faces) on 16 vCPUs, summing to 7.7 min.", "Our DFT code, r²SCAN relaxation in a fixed cell, 4 runs (spin-polarised, cell with vacuum): from 50 s (26 atoms, 49 k-points, 4 steps) to 7.1 min (78 atoms, 15 k-points, 7 steps) on 16 vCPUs (AMD EPYC), summing to 13 min.", "Our DFT code, r²SCAN single point, 6 runs (spin-polarised): from 57 s (26 atoms, 100 k-points, cell with vacuum) to 7.2 min (78 atoms, 64 k-points, cell with vacuum) on 16 vCPUs, summing to 21 min.", "Together these used 11 vCPU-hours.", "These runs were for 3 cuts of its faces together."]}}